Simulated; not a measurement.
{"film": "Mo", "face": "Mo(110)", "precursor": "MoCp2Cl2", "co_reactants": ["O3", "H2"], "abbreviations": {"CpH": "cyclopentadiene, C5H6", "Cp": "cyclopentadienyl, C5H5"}, "about": "A calculated cycle of thermal atomic layer deposition (ALD), in growth on one face of the film itself, so it says nothing of nucleation on another material. Its values are calculated, and use a measurement only where they say so. The precursor and the process may never have been tried, and volatility wasn't calculated. * marks an adsorbed species, (g) a gas and (s) a solid. Formulas show which atoms are joined, and no multiple bonds.", "caveat": "In rev-vdW-DF2's tests of this slab with Cl, CO and an adatom, a finer k-mesh than the energies' moved an energy of adsorption by up to 0.03 eV (1.5%), a wider cell (where the site was the same) by 0.02 eV (0.8%), and more held layers by 0.02 eV (0.9%), where the percentages are of those energies' mean size. ", "series": ["Thermal ALD on Mo(110) with O3 and then H2, in which the metal's precursor changes", "Thermal ALD on Mo(110) from MoCp2Cl2, in which the co-reactant changes", "Thermal ALD from MoCp2Cl2 and O3 and then H2, in which the film or its face changes"], "conditions": "MoCp2Cl2 at 10 Pa for 2 s, then O3 at 100 Pa for 10 s, then H2 at 100 Pa for 10 s, each followed by 5 s in vacuum.", "method": {"slab": "The slab was cut from the crystal at rev-vdW-DF2's lattice (a = 3.149 Å), and is 6.7 Å thick, with its lowest 50% of atoms held.", "dft": "Plane-wave PAW DFT in our DFT code. Each adsorbed fragment and each step was calculated alone on a slab about 11 to 14 Å wide. Learned potentials proposed poses and paths, and rev-vdW-DF2 gave the structures and the adsorbates' harmonic vibrations. r²SCAN+rVV10, optB88-vdW and RPBE are single points on those. optB88-vdW is close kin to rev-vdW-DF2, so their agreement shows little. RPBE has no dispersion, and can leave a molecule unbound on those structures, which acts as a false barrier to its landing, so its kinetics means little for bulky precursors.", "network": "The steps were listed by rule: the loss of each ligand, the scissions of small fragments, chosen transfers of H and of ligands, and the ways to volatile products. A step outside that list may be faster. A metal complex or silane that any of our cycles doses is taken only in the pose in which it lands, even where a step makes it on the face. Some have a form that is lower by 0.2 to about 2 eV, so such a step can be far too slow. A larger ligand breaks down only by the one or two routes that a rough search with the learned potential PET-MAD found easiest, and takes H in one order. That choice matters: for one Ru precursor, adding other cycles' carbon fragments cut the growth 7 to 600 times, and the precursor's own deposition thousands of times.", "rates": "Harmonic transition-state theory, on the adsorbates' own modes less a saddle's lowest, with those under 50 cm⁻¹ raised to that, and ideal gases with their full entropy. There's no tunnelling, and equivalent paths count once. Diffusion and a molecule's landing in its adsorbed state are assumed to have no barrier. An atom joins or leaves a solid, with no barrier, as a bare adatom. On a flat face a lone one usually lies well above the solid, so the last ligand may leave more easily at a real step or island. A metal atom can also do so with one of the face's O, as at a kink, and in a further run with one halogen. Either can give etching, which may or may not be real. Where DFT's layers of a compound film's own elements, or of Al or Zn, gather into islands, atoms also pass straight between those and the solids, which can speed etching as well as growth, though a step's values are a lone adatom's. Other atoms first have to leave theirs.", "simulation": "Our own mean-field rate equations, with 15 sites a nm² and nothing fitted to measurements, ran from the clean face for up to 100 cycles. Residues can go on building up for thousands, so even a growth that isn't marked as still changing may later fall, or stop. By-products never return, one with a metal, Si or B but no C or H leaves no faster than its vapour pressure in that functional allows (where it isn't also a reactant, and the calculated solids and 100 Pa of O2 can make it up; RPBE's is often many powers of ten above the others', and can give false etching), and the face keeps its structure. In a cycle, residues stay on top and block the face, and a solid that their chemical potentials favour is only noted. The precursor was also run by itself, on the steps that all its cycles on this face share, and once more with its metal's carbides, nitrides, oxides and phosphides free to grow and one atomic layer of the film within reach. Any carbon of its own can also become graphite, with no barrier, in a third such run, and in no other. In those three its own O, and its N except on a nitride, are crowded as its other fragments are. No other solid has a surface of its own, so the model can miss the growth of an oxide that ends a real window. The cycles ended sooner only where they repeated exactly, or were very slow to integrate. Any others are marked as still changing if their deposit varied by over 5% plus 0.005 atoms a nm² in the last 30, unless they swing. A swing's mean can depend on the time steps. Bare foreign adatoms that are under 1e-20 a site name no solid, unless the face also holds islands of them, or bare carbon chains.", "crowding": "A fragment's binding weakens as in DFT's layers of it, or of one with the same two or more atoms other than H, and steeply beyond the densest, which a small cell can make too sharp for a large ligand. Any other, and NH3, is raised by the layer's spreading pressure times its van der Waals footprint, and if it's volatile by at most its binding. Any attraction in DFT's layers is left out, unless single atoms gather into islands. A gas with a calculated vapour pressure counts as volatile above 1e-4 Pa, a sharp switch that can itself start or stop the growth. Only this cycle's own layers lend their curves, so another cycle on this face may crowd the same fragment differently. A molecule that may lie on top of the layer takes almost no room, so one that evaporates slowly can pile up past a layer. A metal complex's saddle is raised as its reactants are, and any other by the mean of its two sides. There are no hydrogen bonds between unlike species, so NH3 and H2O are hindered too much. In 5678 of our rev-vdW-DF2 calculations of a fragment or a saddle in a layer of another, made after this rule was chosen, the mean rise was 0.52 eV, and 0.80 eV by this rule, whose mean error was 0.50 eV (77% of the rises' mean size). 40% of those layers were of O, CO, Cl or F, and 75% on pure metals. A full layer can jam, since a step's products need their whole size in it, which can give a false lack of growth. Growth can be very sensitive to those sizes: making one residue 7% smaller cut one cycle's a hundredfold, and giving fragments that differ only in H their own sizes, in place of one, moved some onsets by over 200 K, in several functionals alike. The model also assumes that H crowds only H, that bare metal atoms crowd only each other, that a co-reactant's own O, N, halogen, Si, B, Al or Zn species crowd only each other (but for O beside a halide or oxide precursor), and that all the rest crowd each other. In DFT's layers those groups do crowd each other. The assumption stands in for a real layer's defects and for reactions on top of it, so the groups' amounts can add up to more than a real face holds. One further run has a single group. Where a layer was calculated in two cells, and its lone fragment binds more strongly in the wider one than in the narrower, that gain is left out, as is any smaller repulsion."}, "checks_against_measurements": ["This model missed our pass mark against published processes (70% of each outcome right, and temperatures within 50 K, better than guessing their median and 75% in order). So did an earlier version, whose cases guided its changes. It ran at its own doses, on flat faces, and is fitted to no case, but wasn't built blind to any. Growth counted, self-limited or not, at any temperature that the paper tried, unless one foreign solid stayed favoured. The figures are rev-vdW-DF2's. Its new cases are too few for a pass. Of 6 processes that grew the metal, it grew it in 3, but all of those are just old cases with one more dose. In 6 that grew an oxide or a nitride, it grew no metal, but nothing else either. For 7 precursors, its temperatures of decomposition were a mean 219 K from the published ones (42% of the absolute temperature; +162 K with its sign), or 120 K (23%; +40 K) if their carbon can become graphite, against 85 K for guessing their median. Many of the published ones are only upper bounds, and one is disputed. On the old cases, which are no test of the changes, it grew the metal in 19 of the 24 that did (RPBE in 4, and rev-vdW-DF2 in 2 if every adsorbate crowds every other), and wrongly in 3 of the 11 that didn't. It was off by 78 K (16%; +58 K) in 18 lowest reported temperatures of growth, against 47 K for guessing, and by 267 K (50%; +255 K) in 8 of decomposition, or 126 K (24%; +37 K) with graphite, against 86 K. Temperatures outside 50 to 650 °C count as those ends, and without graphite 9 of the 15 precursors didn't decompose below 650 °C. Most of the processes that grew the metal burn the ligands of Ru, Rh or Ir, and none confirms the model's growth from a chloride, or of a silicide or an aluminide.", "Against the tabulated enthalpies of 26 whole reactions of 12 precursors (halides, carbonyls and RuO₄), for each molecule of precursor, the mean absolute error was 1.57 eV (47% of the mean size) in rev-vdW-DF2, 1.59 (47%) in r²SCAN+rVV10, 1.94 (57%) in optB88-vdW and 1.76 (52%) in RPBE. Every one was too far uphill in every method, so the methods' spread doesn't show this error. VASP repeated three of them in all but RPBE, and was a further 0.05 to 0.36 eV uphill (2% to 13% of the error). In rev-vdW-DF2, 93 differences between them of over 0.3 eV (5.1 on average) were 15% off, and 95% had the right sign. So rev-vdW-DF2 missed our pass mark (0.5 eV and 15%). For 3 that burn two precursors' ligands, the mean absolute error was 5.53 eV (8.9% of the mean size) in rev-vdW-DF2, 4.46 (7.1%) in r²SCAN+rVV10, 5.67 (9.1%) in optB88-vdW and 4.88 (7.8%) in RPBE. So rev-vdW-DF2 missed our pass mark (the same).", "Against 15 barriers of small molecules on Ru, Rh, Ir and NiAl, derived from measurements (three are those of functionals that match molecular beams, one of them RPBE), the mean absolute error was 0.41 eV (46% of the mean size) in rev-vdW-DF2, 0.50 (55%) in r²SCAN+rVV10, 0.35 (39%) in optB88-vdW and 0.16 (18%) in RPBE. On average rev-vdW-DF2 put the 7 from the gas 0.56 eV (77%) too low, the 5 splittings on the surface 0.29 eV (31%) too low and the 3 recombinations 0.28 eV (22%) too high. In rev-vdW-DF2, 29 differences between them of over 0.2 eV (0.87 on average) were 58% off, and 86% had the right sign. So rev-vdW-DF2 missed our pass mark (0.2 eV and 25%, with differences under 50% off and 85% right in sign). RPBE met it. Trends between faces are barely tested. No measured case had a halogen, a precursor or a large ligand, or was on Mo or a silicide.", "Against 9 binding energies of H, O and small molecules on Ru, Rh and Ir, derived from measurements, the mean absolute error was 0.33 eV (29% of the mean size) in rev-vdW-DF2, 0.49 (43%) in r²SCAN+rVV10, 0.33 (29%) in optB88-vdW and 0.29 (25%) in RPBE. In rev-vdW-DF2, all of them were too strong. RPBE's error is mostly that of NH₃ and two alkanes, which it binds too weakly or not at all. In rev-vdW-DF2, 7 differences between them of over 0.2 eV (0.61 on average) were 25% off, and 100% had the right sign. So rev-vdW-DF2 missed our pass mark (0.2 eV and 25%, with differences under 50% off and 85% right in sign). Trends between faces are barely tested. No measured case had a halogen, a precursor or a large ligand, or was on Mo or a compound."], "this_network": {"fragments": 98, "steps": {"with a saddle": 157, "with no saddle on their lowest proposed path": 4, "with an estimated top": 11, "dropped, since a fragment of theirs falls apart by itself": 3, "left out for want of a value": 1}, "layers": 13, "left_out": ["MoCl* + H* → Mo* + HCl*"]}, "how_steps_are_given": "Each functional's list is the reaction energy and the barrier (electronic, in eV), and log10 of the rate constant per second at 200, 300 and 400 °C. All are for the bare face, and count from reactants that lie apart, so crowding changes them. A rate is the constant times each reactant's coverage, and a landing's is for one site at its dose's pressure. The bonds and the prefactor are rev-vdW-DF2's, and the prefactor goes with the electronic barrier at 300 °C. The lists of fastest steps rank only scissions, chosen transfers and desorption, and not additions or most other reverse steps, which may be faster.", "cycle": {"simulation": "rev-vdW-DF2's at 575 °C", "outcome": "self-limited growth", "its last cycle's balance for each Mo atom, to two figures, without traces but with side reactions, which an endless supply of gas can make huge": "1.3 MoCp2Cl2(g) + 5.7e+07 O3(g) → Mo(s) + 0.26 MoO2Cl2(g) + 0.93 Cl2(g) + 13 CO(g) + 4.1 H2(g) + 8.5e+07 O2(g) + 0.072 HCl(g) + 2.4 H2O(g)", "doubt": "For its gases to leave at 575 °C, the model's crowding has to weaken their binding: Cl2's by at least 3.1 eV and MoO2Cl2's by at least 1.8 eV. On a real face they may stay, or react in another way.", "route": "One closed route along that cycle's net flows, for one unit of Mo. Others run beside it, so its net reaction needn't be the balance. On balance this route takes up no H2.", "net": {"reaction": "MoCp2Cl2(g) + 10/3 O3(g) → Mo(s) + Cl2(g) + 10 CO(g) + 5 H2(g)", "electronic energy, and free energy at 200, 300 and 400 °C with each gas at 1 bar, in eV": {"rev-vdW-DF2": [-10.19, -19.88, -21.61, -23.34], "r²SCAN+rVV10": [-10.39, -20.08, -21.81, -23.54], "optB88-vdW": [-11.02, -20.72, -22.45, -24.18], "RPBE": [-12.11, -21.8, -23.53, -25.26]}, "agreement": "The functionals agree on the sign at 300 °C, where they differ by up to 1.92 eV, or 9% of its mean size.", "by_other_methods": {"about": "Enthalpy at 298 K, partly from measurement. The gases and the solid's free atoms are in each method, in Gaussians, with rev-vdW-DF2's vibrations. The atoms condense by their elements' measured enthalpies of sublimation (CRC Handbook, 2000), and a compound forms from its elements in rev-vdW-DF2. It has no spin–orbit coupling, whose lowering of a heavy atom would put deposition further downhill. No rate or simulation uses it. Against the tabulated enthalpies of 12 reductions of gaseous halides and oxides by H₂, the mean absolute error was 0.46 eV (20% of the mean size) in ωB97M-V, 0.55 (23%) in ωB97M(2) and 0.35 (15%) in CCSD(T). So ωB97M-V missed our pass mark (0.5 eV and 15%). On the 26 reactions by which the slabs' methods were checked, the mean absolute error was 0.72 eV (21% of the mean size) in ωB97M-V, 0.85 (25%) in ωB97M(2) and 0.32 (9.4%) in CCSD(T). On the 3 that burn ligands, the mean absolute error was 1.68 eV (2.7% of the mean size) in ωB97M-V, 1.68 (2.7%) in ωB97M(2) and 0.32 (2.1%) in CCSD(T) (on the 1 that gave a value). No scored case had Rh or Ir.", "enthalpy_at_25_°C_eV": {"CCSD(T)": -16.89, "ωB97M-V": -17.48, "ωB97M(2)": -16.78}}}, "doses": [{"dose": "MoCp2Cl2", "sum": "MoCp2Cl2(g) + 10 O* → Mo(s) + 10 CO(g) + 5 H2(g) + 2 Cl*", "steps": [{"step": "MoCp2Cl2(g) → MoCp2Cl2*", "rev-vdW-DF2": [-3.28, 0.0, 3.7, 3.6, 3.6], "r²SCAN+rVV10": [-3.61, 0.0, 3.7, 3.6, 3.6], "optB88-vdW": [-3.09, 0.0, 3.7, 3.6, 3.6], "RPBE": [-0.93, 0.0, 3.7, 3.6, 3.6]}, {"step": "MoCp2Cl2* → MoCpCl2* + (Cp)*", "note": "Its top isn't a converged saddle, but is held where a learned potential's was. In DFT further bonds parted beyond its top.", "rev-vdW-DF2": [-2.91, 0.1, 11.6, 11.8, 12.0], "r²SCAN+rVV10": [-3.16, 0.11, 11.6, 11.8, 11.9], "optB88-vdW": [-2.91, 0.08, 11.9, 12.0, 12.2], "RPBE": [-2.74, 0.1, 11.7, 11.9, 12.0], "log10_prefactor": 12.7}, {"step": "MoCpCl2* → MoCpCl* + Cl*", "rev-vdW-DF2": [-0.79, 0.2, 10.0, 10.3, 10.6], "r²SCAN+rVV10": [-0.75, 0.24, 9.6, 10.0, 10.3], "optB88-vdW": [-0.67, 0.22, 9.8, 10.1, 10.4], "RPBE": [-0.52, 0.19, 10.1, 10.4, 10.6], "bonds_at_the_saddle": "Mo–Cl 2.58 Å", "log10_prefactor": 12.1}, {"step": "MoCpCl* → Mo(Cp)* + Cl*", "rev-vdW-DF2": [0.06, 0.4, 8.8, 9.6, 10.1], "r²SCAN+rVV10": [0.05, 0.4, 8.8, 9.6, 10.1], "optB88-vdW": [0.07, 0.39, 8.9, 9.6, 10.2], "RPBE": [0.13, 0.43, 8.5, 9.3, 9.9], "bonds_at_the_saddle": "Mo–Cl 2.95 Å", "log10_prefactor": 13.1}, {"step": "Mo(Cp)* → Mo* + (Cp)*", "rev-vdW-DF2": [-0.03, 0.15, 11.0, 11.3, 11.5], "r²SCAN+rVV10": [-0.05, 0.18, 10.7, 11.1, 11.3], "optB88-vdW": [-0.07, 0.11, 11.4, 11.7, 11.9], "RPBE": [-0.12, 0.11, 11.4, 11.6, 11.8], "bonds_at_the_saddle": "Mo–C 3.27 Å", "log10_prefactor": 12.6}, {"step": "(Cp)* → CHCHCHCHCH*", "times": "2", "rev-vdW-DF2": [-0.53, 0.63, 6.7, 7.8, 8.6], "r²SCAN+rVV10": [-0.61, 0.65, 6.6, 7.7, 8.5], "optB88-vdW": [-0.52, 0.66, 6.4, 7.6, 8.4], "RPBE": [-0.46, 0.69, 6.2, 7.4, 8.2], "bonds_at_the_saddle": "C–C 2.00 Å", "log10_prefactor": 13.4}, {"step": "CHCHCHCHCH* → CHCHCCHCH* + H*", "times": "2", "rev-vdW-DF2": [-0.44, 0.43, 10.5, 11.0, 11.4], "r²SCAN+rVV10": [-0.53, 0.4, 10.7, 11.2, 11.6], "optB88-vdW": [-0.42, 0.48, 9.9, 10.5, 11.0], "RPBE": [-0.38, 0.49, 9.8, 10.5, 10.9], "bonds_at_the_saddle": "C–H 1.54 Å", "log10_prefactor": 14.8}, {"step": "CHCHCCHCH* → CHCHC* + C2H2*", "times": "2", "rev-vdW-DF2": [-0.74, 0.59, 7.0, 8.1, 8.9], "r²SCAN+rVV10": [-0.89, 0.61, 6.8, 7.9, 8.7], "optB88-vdW": [-0.68, 0.65, 6.4, 7.6, 8.4], "RPBE": [-0.75, 0.61, 6.9, 8.0, 8.8], "bonds_at_the_saddle": "C–C 1.98 Å", "log10_prefactor": 13.3}, {"step": "CHCHC* → CHC* + CH*", "times": "2", "rev-vdW-DF2": [-0.91, 0.38, 9.2, 9.9, 10.3], "r²SCAN+rVV10": [-1.03, 0.37, 9.4, 10.0, 10.4], "optB88-vdW": [-0.91, 0.4, 9.0, 9.7, 10.2], "RPBE": [-0.94, 0.39, 9.2, 9.8, 10.3], "bonds_at_the_saddle": "C–C 1.86 Å", "log10_prefactor": 13.2}, {"step": "C2H2* → CHC* + H*", "times": "2", "rev-vdW-DF2": [-0.03, 1.07, 3.5, 5.3, 6.5], "r²SCAN+rVV10": [-0.08, 1.12, 3.0, 4.8, 6.1], "optB88-vdW": [-0.01, 1.1, 3.2, 5.0, 6.3], "RPBE": [0.01, 1.12, 3.0, 4.9, 6.2], "bonds_at_the_saddle": "C–H 1.69 Å", "log10_prefactor": 14.7}, {"step": "CHC* → C2* + H*", "times": "4", "rev-vdW-DF2": [-0.15, 1.0, 3.8, 5.5, 6.6], "r²SCAN+rVV10": [-0.21, 1.02, 3.6, 5.3, 6.5], "optB88-vdW": [-0.14, 1.05, 3.3, 5.1, 6.3], "RPBE": [-0.1, 1.05, 3.3, 5.0, 6.3], "bonds_at_the_saddle": "C–H 1.39 Å", "log10_prefactor": 14.3}, {"step": "C2* + O* → CCO*", "times": "4", "rev-vdW-DF2": [2.17, 2.7, -15.2, -10.2, -6.7], "r²SCAN+rVV10": [2.36, 2.87, -17.0, -11.7, -8.0], "optB88-vdW": [2.22, 2.74, -15.7, -10.6, -7.0], "RPBE": [1.98, 2.7, -15.2, -10.2, -6.7], "bonds_at_the_saddle": "C–O 1.58 Å", "log10_prefactor": 13.5}, {"step": "CCO* → CO* + C*", "times": "4", "rev-vdW-DF2": [-0.3, 0.84, 4.9, 6.4, 7.5], "r²SCAN+rVV10": [-0.37, 0.89, 4.4, 6.1, 7.2], "optB88-vdW": [-0.3, 0.79, 5.4, 6.9, 7.9], "RPBE": [-0.23, 0.64, 7.0, 8.2, 9.1], "bonds_at_the_saddle": "C–C 1.78 Å", "log10_prefactor": 13.9}, {"step": "CH* → C* + H*", "times": "2", "rev-vdW-DF2": [-0.01, 1.11, 2.3, 4.2, 5.5], "r²SCAN+rVV10": [-0.03, 1.18, 1.5, 3.5, 4.9], "optB88-vdW": [0.04, 1.17, 1.6, 3.6, 5.0], "RPBE": [0.16, 1.24, 0.9, 3.0, 4.5], "bonds_at_the_saddle": "C–H 1.53 Å", "log10_prefactor": 13.9}, {"step": "C* + O* → CO*", "times": "6", "rev-vdW-DF2": [1.73, 2.56, -13.8, -9.0, -5.7], "r²SCAN+rVV10": [1.88, 2.79, -16.1, -11.0, -7.4], "optB88-vdW": [1.71, 2.54, -13.5, -8.8, -5.5], "RPBE": [1.4, 2.42, -12.3, -7.8, -4.7], "bonds_at_the_saddle": "C–O 1.88 Å", "log10_prefactor": 13.5}, {"step": "CO* → CO(g)", "times": "10", "rev-vdW-DF2": [1.97, 1.97, -4.7, -1.1, 1.4], "r²SCAN+rVV10": [2.17, 2.17, -6.7, -2.8, -0.1], "optB88-vdW": [1.91, 1.91, -4.0, -0.5, 1.8], "RPBE": [1.45, 1.45, 0.9, 3.5, 5.3], "log10_prefactor": 16.2}, {"step": "2 H* → H2*, with no saddle by assumption", "times": "5", "note": "Many starts of H2* fell apart as they relaxed on the learned potential PET-MAD, so the simulation lets it split and rejoin with no saddle, beside any path that has one. DFT didn't test that.", "reaction_energy_eV": {"rev-vdW-DF2": 1.01, "r²SCAN+rVV10": 1.13, "optB88-vdW": 0.99, "RPBE": 0.95}}, {"step": "H2* → H2(g)", "times": "5", "rev-vdW-DF2": [0.4, 0.4, 10.5, 11.1, 11.6], "r²SCAN+rVV10": [0.49, 0.49, 9.5, 10.3, 10.9], "optB88-vdW": [0.35, 0.35, 11.0, 11.6, 11.9], "RPBE": [0.21, 0.21, 12.6, 12.8, 13.0], "log10_prefactor": 14.7}, {"step": "Mo* → Mo(s)", "reaction_energy_eV": {"rev-vdW-DF2": -1.12, "r²SCAN+rVV10": -1.18, "optB88-vdW": -1.03, "RPBE": -0.99}}]}, {"dose": "O3", "sum": "10/3 O3(g) + 2 Cl* → Cl2(g) + 10 O*", "steps": [{"step": "O3(g) → 3 O*", "times": "10/3", "note": "No minimum was found for O3*, whose pieces stand for it.", "rev-vdW-DF2": [-14.06, 0.0, 5.1, 5.0, 5.0], "r²SCAN+rVV10": [-15.0, 0.0, 5.1, 5.0, 5.0], "optB88-vdW": [-14.25, 0.0, 5.1, 5.0, 5.0], "RPBE": [-12.78, 0.0, 5.1, 5.0, 5.0]}, {"step": "2 Cl* → Cl2(g)", "note": "No minimum was found for Cl2*, whose pieces stand for it.", "rev-vdW-DF2": [6.01, 6.01, -47.2, -36.2, -28.5], "r²SCAN+rVV10": [6.52, 6.52, -52.7, -40.7, -32.3], "optB88-vdW": [6.01, 6.01, -47.2, -36.2, -28.5], "RPBE": [5.07, 5.07, -37.2, -28.0, -21.5], "log10_prefactor": 16.6}]}]}, "competing_reactions": {"fastest_steps_of_each_reactant_and_ligand": {"MoCp2Cl2*": [{"step": "MoCp2Cl2* → Mo(cyclo[CCHCHCHCH])CpCl2* + H*", "note": "In DFT further bonds parted beyond its top.", "rev-vdW-DF2": [-3.82, 0.02, 13.0, 13.1, 13.1], "r²SCAN+rVV10": [-4.05, 0.02, 13.0, 13.1, 13.1], "optB88-vdW": [-3.72, 0.03, 13.0, 13.0, 13.0], "RPBE": [-3.12, 0.03, 13.0, 13.0, 13.0], "bonds_at_the_saddle": "C–H 1.42 Å", "log10_prefactor": 13.2}, {"step": "MoCp2Cl2* → MoCp2* + 2 Cl*, with no saddle by assumption", "note": "Many starts of MoCp2Cl2* fell apart as they relaxed on the learned potential PET-MAD, so the simulation lets it split and rejoin with no saddle, beside any path that has one. DFT didn't test that.", "reaction_energy_eV": {"rev-vdW-DF2": -3.55, "r²SCAN+rVV10": -3.77, "optB88-vdW": -3.45, "RPBE": -3.28}}, {"step": "MoCp2Cl2* → MoCpCl2* + (Cp)*", "values": "as above"}, {"step": "MoCp2Cl2* → MoCp2Cl2(g)", "rev-vdW-DF2": [3.28, 3.28, -18.5, -12.2, -7.8], "r²SCAN+rVV10": [3.61, 3.61, -22.1, -15.1, -10.3], "optB88-vdW": [3.09, 3.09, -16.6, -10.6, -6.4], "RPBE": [0.93, 0.93, 6.5, 8.5, 9.8], "log10_prefactor": 16.6}], "H2*": [{"step": "H2* → 2 H*", "rev-vdW-DF2": [-1.01, 0.07, 12.9, 12.9, 13.0], "r²SCAN+rVV10": [-1.13, 0.05, 13.0, 13.1, 13.1], "optB88-vdW": [-0.99, 0.09, 12.7, 12.8, 12.8], "RPBE": [-0.95, 0.07, 12.9, 12.9, 12.9], "bonds_at_the_saddle": "H–H 1.02 Å", "log10_prefactor": 13.5}, {"step": "H2* → H2(g)", "values": "as above"}], "(Cp)*": [{"step": "(Cp)* → CHCHCHCHCH*", "values": "as above"}, {"step": "(Cp)* → cyclo[CCHCHCHCH]* + H*", "rev-vdW-DF2": [-0.31, 0.75, 6.2, 7.3, 8.2], "r²SCAN+rVV10": [-0.41, 0.75, 6.2, 7.4, 8.2], "optB88-vdW": [-0.29, 0.8, 5.7, 6.9, 7.8], "RPBE": [-0.27, 0.78, 5.9, 7.1, 8.0], "bonds_at_the_saddle": "C–H 1.51 Å", "log10_prefactor": 14.0}, {"step": "(Cp)* + O* → cyclo[CCHCHCHCH]* + OH*", "rev-vdW-DF2": [0.81, 1.51, -2.2, 0.4, 2.3], "r²SCAN+rVV10": [0.76, 1.51, -2.2, 0.4, 2.3], "optB88-vdW": [0.82, 1.55, -2.6, 0.1, 2.0], "RPBE": [0.83, 1.5, -2.1, 0.5, 2.4], "bonds_at_the_saddle": "C–H 1.58 Å, H–O 1.16 Å", "log10_prefactor": 13.7}]}, "the_precursor_alone": {"about": "One dose and purge of the precursor on the clean face at 400 °C, in rev-vdW-DF2's simulation.", "gases_given_off_less_taken_up_per_nm2": {"H2(g)": 5.6, "MoCp2Cl2(g)": -1.1}, "left_on_each_nm2": {"C2*": 5.2, "Cl*": 2.2, "C*": 0.76}, "one_of_its_routes": "MoCp2Cl2(g) → Mo(s) + 5 H2(g) + 5 C2* + 2 Cl*", "steps": [{"step": "MoCp2Cl2(g) → MoCp2Cl2*", "values": "as above"}, {"step": "MoCp2Cl2* → MoCp2* + 2 Cl*, with no saddle by assumption", "values": "as above"}, {"step": "MoCp2* → Mo(Cp)* + (Cp)*", "rev-vdW-DF2": [-0.1, 0.43, 8.1, 9.0, 9.7], "r²SCAN+rVV10": [-0.09, 0.48, 7.5, 8.6, 9.3], "optB88-vdW": [-0.06, 0.29, 9.6, 10.3, 10.8], "RPBE": [0.15, 0.16, 11.0, 11.4, 11.8], "bonds_at_the_saddle": "Mo–C 3.42 Å", "log10_prefactor": 12.8}, {"step": "Mo(Cp)* → Mo* + (Cp)*", "values": "as above"}, {"step": "(Cp)* → CHCHCHCHCH*", "times": "2", "values": "as above"}, {"step": "CHCHCHCHCH* → CHCHCCHCH* + H*", "times": "2", "values": "as above"}, {"step": "CHCHCCHCH* → CHCHCCH* + CH*", "times": "2", "rev-vdW-DF2": [-0.7, 0.56, 7.8, 8.7, 9.4], "r²SCAN+rVV10": [-0.83, 0.51, 8.3, 9.2, 9.8], "optB88-vdW": [-0.64, 0.67, 6.5, 7.7, 8.6], "RPBE": [-0.72, 0.61, 7.2, 8.2, 9.0], "bonds_at_the_saddle": "C–C 1.90 Å", "log10_prefactor": 13.6}, {"step": "CHCHCCH* → C2H2* + CHC*", "times": "2", "rev-vdW-DF2": [-0.95, 0.41, 8.9, 9.6, 10.1], "r²SCAN+rVV10": [-1.09, 0.4, 9.0, 9.7, 10.2], "optB88-vdW": [-0.95, 0.46, 8.4, 9.2, 9.8], "RPBE": [-0.97, 0.46, 8.4, 9.2, 9.8], "bonds_at_the_saddle": "C–C 1.85 Å", "log10_prefactor": 13.2}, {"step": "C2H2* → CHC* + H*", "times": "2", "values": "as above"}, {"step": "CHC* → C2* + H*", "times": "4", "values": "as above"}, {"step": "CH* → C* + H*", "times": "2", "values": "as above"}, {"step": "2 C* → C2*", "rev-vdW-DF2": [-0.13, 1.65, -4.3, -1.3, 0.9], "r²SCAN+rVV10": [-0.1, 1.72, -5.0, -1.9, 0.4], "optB88-vdW": [-0.21, 1.57, -3.5, -0.6, 1.4], "RPBE": [-0.35, 1.39, -1.5, 1.1, 2.8], "bonds_at_the_saddle": "C–C 2.06 Å", "log10_prefactor": 13.2}, {"step": "2 H* → H2*, with no saddle by assumption", "times": "5", "values": "as above"}, {"step": "H2* → H2(g)", "times": "5", "values": "as above"}, {"step": "Mo* → Mo(s)", "values": "as above"}]}, "by_thermodynamics": {"about": "Each reactant's most favourable overall reaction by itself or with the film, whatever its rate, among the calculated solids and this network's gases, by rev-vdW-DF2's free energy at 300 °C.", "MoCp2Cl2": {"reaction": "20 Mo(s) + MoCp2Cl2(g) → MoCl2(s) + 10 Mo2C(s) + 5 H2(g)", "electronic energy, and free energy at 200, 300 and 400 °C with each gas at 1 bar, in eV": {"rev-vdW-DF2": [-7.6, -10.96, -11.37, -11.82], "r²SCAN+rVV10": [-6.67, -10.02, -10.44, -10.88], "optB88-vdW": [-7.22, -10.58, -10.99, -11.44], "RPBE": [-4.58, -7.94, -8.35, -8.8]}, "agreement": "The functionals agree on the sign at 300 °C, where they differ by up to 3.02 eV, or 29% of its mean size."}, "O3": {"reaction": "3/2 Mo(s) + O3(g) → 3/2 MoO2(s)", "electronic energy, and free energy at 200, 300 and 400 °C with each gas at 1 bar, in eV": {"rev-vdW-DF2": [-10.72, -9.65, -9.43, -9.23], "r²SCAN+rVV10": [-11.53, -10.45, -10.24, -10.03], "optB88-vdW": [-11.21, -10.13, -9.92, -9.71], "RPBE": [-9.26, -8.18, -7.97, -7.76]}, "agreement": "The functionals agree on the sign at 300 °C, where they differ by up to 2.27 eV, or 24% of its mean size."}, "H2": "none"}, "decomposition_in_the_gas": {"method": "Single points in Gaussian bases in our DFT code, on PBE0-D3(BJ) structures, for the single steps that a search with the learned potential OrbMol-v2 found likeliest. Saddles have transition-state theory's rates, and bonds that break without one a ceiling, from rejoining at every collision. The rates are for 10 Pa of the vapour in 100 Pa of N2, and are forward ones alone, so less is lost where the products rejoin. Surfaces, chains and routes of several steps aren't counted, and can be far faster. Against 5 measured rates of silanes' and aluminium alkyls' eliminations at high pressure, the rates were off by a mean factor of 18.1 in ωB97M-V, 19.8 in PBE0-D3(BJ) and 86.0 in r²SCAN-D4. As free-energy barriers, in ωB97M-V, 8 differences between them of over 0.2 eV (0.68 on average) were 29% off, and 100% had the right sign. So ωB97M-V missed our pass mark (tenfold, with differences under 50% off and 85% right in sign). No transition metal's rate was checked, nor the slowing at low pressure. These rates aren't in the simulation.", "MoCp2Cl2": {"fastest_at_400_°C": "MoCp2Cl2 → MoCpCl2 + Cp", "doubts": ["Some of these results are doubtful; see the notes after them."], "log10 of a ceiling on the calculated channels' forward rate per second at 200, 300 and 400 °C": {"ωB97M-V": [-5.4, -0.6, 2.7], "PBE0-D3(BJ)": [-4.4, 0.2, 3.4], "r²SCAN-D4": [-3.2, 1.2, 4.1], "ωB97M(2)": [-11.5, -5.7, -1.6], "CCSD(T)": [-9.3, -3.8, 0.0]}, "notes_on_the_results": {"doubts": ["The fastest channel, MoCp2Cl2 → MoCpCl2 + Cp, needs a change of spin, so its real rate may be lower by many powers of ten.", "ωB97M-V's energy of MoCp2Cl2 → MoCpCl2 + Cp is 35 kJ/mol below CCSD(T)'s 307 (both electronic), so the main value is unsure.", "The energy of MoCp2Cl2 → MoCpCl2 + Cp by ωB97M(2) lies 56 kJ/mol outside the other functionals' 252 to 272 (all electronic). Either side may be wrong."]}}, "O3": {"fastest_at_400_°C": "O3 → O2 + O", "log10 of a ceiling on the calculated channels' forward rate per second at 200, 300 and 400 °C": {"ωB97M-V": [0.5, 1.8, 2.7], "PBE0-D3(BJ)": [0.5, 1.8, 2.7], "r²SCAN-D4": [-1.4, 0.2, 1.4], "ωB97M(2)": [0.3, 1.6, 2.5], "CCSD(T)": [-1.6, 0.1, 1.3]}}, "H2": {"fastest_at_400_°C": "H2 → 2 H", "log10 of a ceiling on the calculated channels' forward rate per second at 200, 300 and 400 °C": {"ωB97M-V": [-39.8, -31.6, -25.8], "PBE0-D3(BJ)": [-38.0, -30.1, -24.5], "r²SCAN-D4": [-39.4, -31.3, -25.6], "ωB97M(2)": [-39.8, -31.6, -25.8], "CCSD(T)": [-40.2, -31.9, -26.1]}}}}, "simulated_growth": {"about": "Simulated every 25 °C. Growth is the metal's atoms a nm² in the last cycle, and counts from 0.15. It's unlimited, as in chemical vapour deposition, if it's over 30 or if a dose of the precursor by itself still deposits over a quarter as much after 200 to 1,900 s of it, on the shared steps, which lack any traps or routes that this cycle's add. That deposit may then still be changing, by tenfold or more. What one reactant deposits otherwise is named at about that share, and etching is a net loss of the metal. Such rates assume an endless supply of gas. Self-limited growth needn't be saturated, since the cycle may clear the residues that stop a reactant by itself. A window is where growth is self-limited, the metal's share of the deposit is within 9 at.% of the film's, the precursor doesn't go on depositing with its residues, and no foreign solid is named. One is named only if it's favoured at the end of every dose (in unlimited growth, of the precursor's), among the elements and the incomplete set of compounds, nearly all binary, that were calculated. The face also has to hold over one atom a nm² of each of its foreign elements, even if only in whole ligands, so a solid may be favoured within a window too. Of several, the one that gains most for each of its atoms is named, though another may be more stable. Wherever growth passed those tests as self-limited, up to five cycles were also run with the precursor's dose 100 times as long, and likewise with that of any co-reactant with Al or Zn. The precursor's part of a deposit is its metal, and that co-reactant's is all the rest. Unless that part was then under 4.5 atoms a nm², or under 7.5 times the usual growth, whole runs followed with the dose 10 and 100 times as long, and one that swings gives its mean. A rise from one length to the next is steep if each usual dose's length adds over 0.15 atoms a nm², and over a quarter of the usual growth. Growth doesn't count as self-limited where that part passes 45 atoms a nm² (80 for the precursor on a metal, with a co-reactant of Si or B, or with one of Al or Zn where the precursor alone deposits under 0.15) with or after a steep rise, even if it then levels off. Where the hundredfold dose gave under 45, but over 13.5 and over 22.5 times the usual growth, a dose 1,000 times as long was run too, which counts only if its own rise is steep. All those runs start from the clean face, which a longer dose can poison sooner, so a rise can be missed. The amounts are given up to 400 °C, and not for the further runs. All four functionals put every checked deposition from a halide, a carbonyl or RuO4 too far uphill, by about half of its enthalpy's mean size, so a lack of growth, or etching, may be false even where they agree.", "doubt": "As the precursor lands, a ligand already lets go of much of its hold on the metal, so its binding includes that, and its first barriers aren't those of the whole molecule. Whether a search finds such a form is partly chance, and can make similar precursors' binding differ by over 2 eV. The precursor's carbon has no sink in the model's main runs, so any that stays shuts the face, and limits the growth by assumption. A lack of deposition by the precursor alone, or a window's upper end, is therefore no sign that it's stable. In the other limit, if its carbon can also become graphite with no barrier, which may be too easy, the precursor alone first goes on depositing at 400 °C in rev-vdW-DF2. Only bare C atoms and chains become graphite, so any other fragments can jam the face, and delay that by over 100 K. Near or below the simulated amounts of O*, DFT's layers rebuild the face or react, so their saturation is unsure, and a real face may go on reacting.", "rev-vdW-DF2": {"outcomes": {"50 to 250 °C": "no growth of Mo, with solid C favoured", "275 to 425 °C": "no growth of Mo, with solid MoO2 favoured", "450 to 550 °C": "no growth of Mo", "575 to 650 °C": "self-limited growth"}, "°C": [100, 150, 200, 250, 300, 350, 400], "Mo in a cycle": [0, 0, 0, 0, 0, 0, 0], "Mo from the precursor alone, with no sink for its carbon": [0, 0, 0, 0, 0, 0, 0], "Mo from the precursor alone, if its residues can form solids, and its carbon graphite, with no barrier": [0, 0.0066, 0.015, 0, 0.0098, 0.058, 0.26], "C left in broken ligands by its first dose": [11, 12, 12, 12, 12, 11, 11], "at_400_°C_where_the_cycles_give_no_growth": {"left_on_each_nm2": {"O*": 14}}}, "r²SCAN+rVV10": {"outcomes": {"50 °C": "no growth of Mo, with solid MoO2 favoured", "75 to 275 °C": "no growth of Mo, with solid C favoured", "300 to 425 °C": "no growth of Mo, with solid MoO2 favoured", "450 to 625 °C": "no growth of Mo", "650 °C": "self-limited growth"}, "°C": [100, 150, 200, 250, 300, 350, 400], "Mo in a cycle": [0, 0, 0, 0, 0, 0, 0], "Mo from the precursor alone, with no sink for its carbon": [0, 0, 0, 0, 0, 0, 0], "Mo from the precursor alone, if its residues can form solids, and its carbon graphite, with no barrier": [0.015, 0, 0.018, 0.13, 2.2, 16, 49], "C left in broken ligands by its first dose": [12, 12, 12, 12, 12, 12, 11], "at_400_°C_where_the_cycles_give_no_growth": {"left_on_each_nm2": {"O*": 14}}}, "optB88-vdW": {"outcomes": {"50 to 175 °C": "no growth of Mo, with solid C favoured", "200 to 500 °C": "no growth of Mo, with solid MoO2 favoured", "525 to 550 °C": "no growth of Mo", "575 to 650 °C": "self-limited growth"}, "°C": [100, 150, 200, 250, 300, 350, 400], "Mo in a cycle": [0, 0, 0, 0, 0, 0, 0], "Mo from the precursor alone, with no sink for its carbon": [0, 0, 0, 0, 0, 0, 0], "Mo from the precursor alone, if its residues can form solids, and its carbon graphite, with no barrier": [0.011, 0, 0.01, 0, 0.0076, 0.042, 0.18], "C left in broken ligands by its first dose": [11, 12, 12, 11, 11, 11, 11], "at_400_°C_where_the_cycles_give_no_growth": {"left_on_each_nm2": {"O*": 14}}}, "RPBE": {"outcomes": {"50 to 175 °C": "no growth of Mo, with solid C favoured", "200 to 375 °C": "no growth of Mo, with solid Mo4O11 favoured", "400 to 650 °C": "no growth of Mo"}, "°C": [100, 150, 200, 250, 300, 350, 400], "Mo in a cycle": [0, 0, 0, 0, 0, 0, 0], "Mo from the precursor alone, with no sink for its carbon": [0, 0, 0, 0, 0, 0, 0], "Mo from the precursor alone, if its residues can form solids, and its carbon graphite, with no barrier": [0, 0, 0, 0, 0, 0.0073, 0.057], "C left in broken ligands by its first dose": [10, 9.9, 10, 9.6, 9.0, 9.0, 9.2], "at_400_°C_where_the_cycles_give_no_growth": {"left_on_each_nm2": {"O*": 14}}}, "rev-vdW-DF2, if every adsorbate crowds every other": {"50 to 225 °C": "no growth of Mo, with solid C favoured", "250 to 650 °C": "no growth of Mo, with solid MoO2 favoured"}, "rev-vdW-DF2, if a metal atom can join or leave the film with one halogen, as at a kink": {"50 to 250 °C": "no growth of Mo, with solid C favoured", "275 to 425 °C": "no growth of Mo, with solid MoO2 favoured", "450 to 550 °C": "no growth of Mo", "575 to 650 °C": "self-limited growth"}}, "one_simulated_cycle": {"about": "Cycle 3 of rev-vdW-DF2's simulation at 575 °C, on each nm². Only the largest amounts are given.", "doses": [{"dose": "MoCp2Cl2", "gases_given_off_less_taken_up": {"CO(g)": 2.9, "H2(g)": 1.5, "MoCp2Cl2(g)": -0.3, "MoO2Cl2(g)": 0.059, "HCl(g)": 0.017, "MoOCl3(g)": 0.009}, "left_after_its_purge": {"O*": 11, "Cl*": 0.43}}, {"dose": "O3", "gases_given_off_less_taken_up": {"O2(g)": 20000000, "O3(g)": -13000000, "Cl2(g)": 0.21, "CO(g)": 0.027, "CO2(g)": 0.0065}, "left_after_its_purge": {"O*": 15}}, {"dose": "H2", "gases_given_off_less_taken_up": {"H2(g)": -0.55, "H2O(g)": 0.55}, "left_after_its_purge": {"O*": 14}}]}, "simulated_window_up_to_400_°C": {"rev-vdW-DF2": "none", "r²SCAN+rVV10": "none", "optB88-vdW": "none", "RPBE": "none", "agreement": "No functional has one.", "rev-vdW-DF2, if every adsorbate crowds every other": "none", "rev-vdW-DF2, if the steps whose tops weren't found have no barrier": "none", "rev-vdW-DF2, if a metal atom can join or leave the film with one halogen, as at a kink": "none", "solids_within_a_cycle": "At 575 °C rev-vdW-DF2 favours solid C after MoCp2Cl2, by 0.41 eV an atom; and MoO2 after O3, by 1.53 eV an atom. The model keeps such atoms on top, for another dose to remove, so a real film may be less pure, or that solid."}}